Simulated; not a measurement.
{"formula": "NaTl2CrF6", "space_group": "Fm-3m", "property": "relaxed structure and formation energy", "method": {"name": "r²SCAN+U (U = 1 eV on Cr)", "program": "our DFT code", "known_error": "On oxides and halides with a U in our tests, it missed measured formation enthalpies by 0.03 eV per atom and volumes by 1% on average. Its competing phases and elements may have used any of our builds. Put on one zero, their energies agreed within 0.13 meV per atom in nine of ten, but about one magnetic run in fifty ended in another state."}, "notes": ["A learned potential took the relaxation's first steps, and DFT finished it. No distortion of lower symmetry was looked for, except any that an order of spins or orbitals brings, so the crystal may be unstable against one.", "The values with spin–orbit coupling rest on a further run, with no atom moved and the spins started along c. All the others leave it out. In our tests on six compounds, our DFT code and VASP differed by 0.01 eV per atom on average in the coupling's effect on the formation energy.", "The hull is built from a list of measured and predicted phases of these elements, in the same method. Most of those were relaxed by a learned potential and then loosely by DFT, which in a few left the potential's cell as it was.", "The energies of the metals with a U, and of O₂, F₂ and Cl₂, each have a shift that is fitted to measured formation enthalpies.", "In our tests on fluorides of Cr and Co, the method favoured the metal's higher valence by about 0.2 eV per metal atom, which bears on the energy above the hull.", "The formation energy is relative to bcc Na, hcp Tl, Cr's fitted energy and F₂'s fitted energy.", "Our list of phases has no other structure of this formula, so none was compared.", "In our tests on five chlorides and bromides, the gap in r²SCAN with a U was up to 1.5 eV too narrow. We have tested no fluoride, whose gap may be several eV too narrow.", "r²SCAN+U can choose the wrong magnetic order, or give one to a crystal that really has none."], "caution": "Some of these results are doubtful; see the notes after them.", "values": {"formation_energy_eV_per_atom": -2.682, "energy_above_hull_meV_per_atom": 0, "band_gap_eV": 3.52, "gap_is_direct": true, "least_direct_gap_eV": 3.52, "density_g_per_cm3": 6.66, "volume_Å3_per_atom": 14.91, "magnetic_order": "ferromagnetic", "kind_of_order_is_decided_in_this_method": false, "net_moment_μB_per_formula_unit": 3.0, "formation_energy_with_spin_orbit_eV_per_atom": -2.642, "band_gap_with_spin_orbit_eV": 3.42, "dimensions_of_bonding": 3, "is_polar": false, "nearest_neighbours_Å": {"Cr–F": 1.92, "Na–F": 2.29, "Tl–F": 2.98}, "neighbours": {"Na": "6 F at 2.29 Å [NaF₆ octahedron]", "Tl": "12 F at 2.98 Å [TlF₁₂ cuboctahedron]", "Cr": "6 F at 1.92 Å [CrF₆ octahedron]", "F": "1 Cr at 1.92 Å, 1 Na at 2.29 Å and 4 Tl at 2.98 Å"}, "shortest_distances_of_other_pairs_Å": {"Na–Tl": 3.65, "Tl–Cr": 3.65}, "lowest_mixture_of_other_formulas": [{"formula": "Tl3CrF6", "space_group": "P2_1/c", "share_of_atoms": 0.667, "formation_energy_eV_per_atom": -2.423, "structure_is_by_analogy": true}, {"formula": "Na3CrF6", "space_group": "P2_1/c", "share_of_atoms": 0.333, "formation_energy_eV_per_atom": -3.083, "structure_is_from": "the Materials Project"}], "energy_above_that_mixture_meV_per_atom": -38}, "structure": {"cell": {"a": 8.418}, "sites": [["Na", "4a", 0, 0, 0], ["Tl", "8c", 0.25, 0.25, 0.25], ["Cr", "4b", 0.5, 0.5, 0.5], ["F", "24e", 0.2717, 0, 0]], "relaxed_in": "r²SCAN+U (U = 1 eV on Cr)", "before_relaxation": {"source": "a calculated one from the Open Quantum Materials Database", "space_group": "Fm-3m", "cell": {"a": 8.278}, "sites": [["Na", "4a", 0, 0, 0], ["Tl", "8c", 0.25, 0.25, 0.25], ["Cr", "4b", 0.5, 0.5, 0.5], ["F", "24e", 0.2681, 0, 0]]}}, "notes_on_the_results": {"notes": ["Another state ties with parallel spins, which are shown by convention.", "The lowest orders that were compared lie within 1 meV per magnetic atom of each other, so in this method the crystal would order only below about 10 K, if at all, unless other pairs of spins couple more strongly.", "Through its 6 F, Na shares faces with 8 Tl, and corners with 6 Cr. Through its 12 F, Tl shares faces with 4 Na, 6 Tl and 4 Cr, and corners with 12 Tl. Through its 6 F, Cr shares faces with 8 Tl, and corners with 6 Na.", "The relaxed crystal is itself among the listed phases, one from OQMD.", "The magnetic order is undecided, since the lowest states are too close to rank with confidence.", "The gap depends on the order: in r²SCAN+U and on the same k-points, another state, with opposed spins and no net moment, has a gap that is 0.17 eV wider.", "Occupations of the d shells' natural orbitals, out of 1 for each spin, with U = 1 eV on Cr: Cr, majority 0.98 × 3, 0.24 × 2 and minority 0.20 × 2, 0.09 × 3.", "The band gap is direct, at X. Both edges of the gap belong to the majority spin."]}, "run_times": {"relaxation_and_ground_state": ["The learned potential PET-OMat, first guess at the structure, which DFT may not use (10 atoms): 8 s on 4 vCPUs (Intel Xeon).", "Our DFT code, r²SCAN+U single point, 4 runs (spin-polarised): from 6 s (10 atoms, 4×4×4 k-mesh, light settings) to 11 s (20 atoms, 32 k-points, light settings) on 4 vCPUs, summing to 36 s.", "Our DFT code, r²SCAN+U relaxation (10 atoms, 4×4×4 k-mesh, spin-polarised, 5 steps): 13 s on 4 vCPUs (Intel Xeon).", "Our DFT code, r²SCAN+U relaxation, 3 runs (spin-polarised, 2 steps): from 6 s (10 atoms, 7×7×7 k-mesh) to 12 s (20 atoms, 216 k-points) on 16 vCPUs (AMD EPYC), summing to 26 s.", "Our DFT code, r²SCAN+U single point (10 atoms, 4×4×4 k-mesh, light settings): 4 s on 4 vCPUs (Intel Xeon).", "Our DFT code, r²SCAN+U single point with band energies, 3 runs (10 atoms, spin-polarised): from 8 s (4×4×4 k-mesh, bands at 8 k-points) to 14 s (432 k-points, bands at 11 k-points) on 4 vCPUs (Intel Xeon), summing to 36 s.", "Our DFT code, r²SCAN+U+SOC single point with band energies (10 atoms, 4×4×4 k-mesh, bands at 8 k-points): 14 s on 4 vCPUs (Intel Xeon).", "Together these used 14 vCPU-minutes."]}}